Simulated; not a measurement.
{"series": "Core levels after a step on amorphous SiO₂ with 4.1 OH per nm²: first GaL₃ binds at O–H and loses L as HL; and in this step the grafted group loses L as HL to another O–H", "what_changes": "the ligand L", "about": "These values are gathered from the members' own records, and the series may have further members that aren't given here. A pair of members is compared in the methods that have both. The methods disagree on it if two put it in opposite orders, each by more than any stated margin, and it's otherwise too close to tell if one is within that margin. Signs are counted likewise. A percentage is null where the mean size is within the margin. Agreement between methods doesn't show that they're right.", "quantities": [{"quantity": "Ga 2p3/2 binding energy from the clean face's vacuum level, in eV", "methods_and_checks": ["Plane-wave PAW DFT in VASP 6.6.1, as the difference of total energies with and without a core hole, corrected on a surface for the hole's periodic images. Each functional takes the same structure, which r²SCAN+rVV10 in our DFT code relaxed, mostly from a learned potential's proposal. Each element's binding energies are tied to one measured line, so the functionals' agreement on their size shows little, and it's their changes between members that test them. The runs have a frozen core, and on our test molecules r²SCAN's 2p shifts of Al, Si, P and S were on average 6 to 7% larger than all-electron PySCF's, by up to 0.6 eV, and some metals' were off by as large a share or more. A small shift whose initial- and final-state parts nearly cancel can be off by a larger one. A member with unlike atoms of an element gives the sort that its note names. Unless the quantity names an element, that atom can be of another element from one member to the next, as the one that binds comes first. Outside metals each face has its own zero, its vacuum level, so a change of binding energy between faces includes that of their potentials, and spectra wouldn't show it as it stands. Members can differ in their site and coverage, and their own records have the known errors."], "members": [{"member": "Et", "note": "2p3/2 of Ga in C2H5Ga, bonded to C, and to 2 O of the surface; its sort is unchecked against measurements", "r²SCAN": 1124.31, "HSE06": 1124.4, "PBEsol": 1124.14}, {"member": "Me", "note": "2p3/2 of Ga in CH3Ga, bonded to C, and to 2 O of the surface; its sort is unchecked against measurements", "r²SCAN": 1124.26, "HSE06": 1124.35, "PBEsol": 1124.05}], "agreement": {"margin": 0.1, "all methods": {"on_each_member's_sign": {"agree": 2, "disagree": 0}, "on_each_pair's_order": {"agree": 0, "disagree": 0, "too_close_to_tell": 1}}, "HSE06 against r²SCAN": {"on_each_member's_sign": {"agree": 2, "disagree": 0}, "on_each_pair's_order": {"agree": 0, "disagree": 0, "too_close_to_tell": 1}, "mean_difference": 0.09, "mean_absolute_difference_as_percent_of_the_mean_size": 0.0, "mean_absolute_difference_in_changes_between_members_as_percent_of_their_mean_size": null}, "PBEsol against r²SCAN": {"on_each_member's_sign": {"agree": 2, "disagree": 0}, "on_each_pair's_order": {"agree": 0, "disagree": 0, "too_close_to_tell": 1}, "mean_difference": -0.19, "mean_absolute_difference_as_percent_of_the_mean_size": 0.0, "mean_absolute_difference_in_changes_between_members_as_percent_of_their_mean_size": null}}}, {"quantity": "C 1s binding energy from the clean face's vacuum level, in eV", "methods_and_checks": ["Plane-wave PAW DFT in VASP 6.6.1, as the difference of total energies with and without a core hole, corrected on a surface for the hole's periodic images. Each functional takes the same structure, which r²SCAN+rVV10 in our DFT code relaxed, mostly from a learned potential's proposal. Each element's binding energies are tied to one measured line, so the functionals' agreement on their size shows little, and it's their changes between members that test them. The runs have a frozen core, and on our test molecules r²SCAN's 2p shifts of Al, Si, P and S were on average 6 to 7% larger than all-electron PySCF's, by up to 0.6 eV, and some metals' were off by as large a share or more. A small shift whose initial- and final-state parts nearly cancel can be off by a larger one. A member with unlike atoms of an element gives the sort that its note names. Unless the quantity names an element, that atom can be of another element from one member to the next, as the one that binds comes first. Outside metals each face has its own zero, its vacuum level, so a change of binding energy between faces includes that of their potentials, and spectra wouldn't show it as it stands. Members can differ in their site and coverage, and their own records have the known errors."], "members": [{"member": "Et", "note": "1s of C in C2H5Ga, bonded to 2 H, C and Ga; its sort is unchecked against measurements", "r²SCAN": 290.5, "HSE06": 290.54, "PBEsol": 290.59}, {"member": "Me", "note": "1s of C in CH3Ga, bonded to 3 H and Ga; its sort is unchecked against measurements", "r²SCAN": 290.37, "HSE06": 290.4, "PBEsol": 290.41}], "agreement": {"margin": 0.1, "all methods": {"on_each_member's_sign": {"agree": 2, "disagree": 0}, "on_each_pair's_order": {"agree": 1, "disagree": 0}}, "HSE06 against r²SCAN": {"on_each_member's_sign": {"agree": 2, "disagree": 0}, "on_each_pair's_order": {"agree": 1, "disagree": 0}, "mean_difference": 0.035, "mean_absolute_difference_as_percent_of_the_mean_size": 0.0, "mean_absolute_difference_in_changes_between_members_as_percent_of_their_mean_size": 7.7}, "PBEsol against r²SCAN": {"on_each_member's_sign": {"agree": 2, "disagree": 0}, "on_each_pair's_order": {"agree": 1, "disagree": 0}, "mean_difference": 0.065, "mean_absolute_difference_as_percent_of_the_mean_size": 0.0, "mean_absolute_difference_in_changes_between_members_as_percent_of_their_mean_size": 38.5}}}, {"quantity": "shift from the substrate's own line, of a surface atom that the species has changed, in eV", "methods_and_checks": ["Plane-wave PAW DFT in VASP 6.6.1, as the difference of total energies with and without a core hole, corrected on a surface for the hole's periodic images. Each functional takes the same structure, which r²SCAN+rVV10 in our DFT code relaxed, mostly from a learned potential's proposal. Each element's binding energies are tied to one measured line, so the functionals' agreement on their size shows little, and it's their changes between members that test them. The runs have a frozen core, and on our test molecules r²SCAN's 2p shifts of Al, Si, P and S were on average 6 to 7% larger than all-electron PySCF's, by up to 0.6 eV, and some metals' were off by as large a share or more. A small shift whose initial- and final-state parts nearly cancel can be off by a larger one. A member with unlike atoms of an element gives the sort that its note names. Unless the quantity names an element, that atom can be of another element from one member to the next, as the one that binds comes first. Outside metals each face has its own zero, its vacuum level, so a change of binding energy between faces includes that of their potentials, and spectra wouldn't show it as it stands. Members can differ in their site and coverage, and their own records have the known errors."], "members": [{"member": "Et", "note": "1s of surface O bonded to Si, and to Ga of the species; its sort is unchecked against measurements", "r²SCAN": -0.93, "HSE06": -0.89, "PBEsol": -0.81}, {"member": "Me", "note": "1s of surface O bonded to Si, and to Ga of the species; its sort is unchecked against measurements", "r²SCAN": -1.16, "HSE06": -1.16, "PBEsol": -1.07}], "agreement": {"margin": 0.1, "all methods": {"on_each_member's_sign": {"agree": 2, "disagree": 0}, "on_each_pair's_order": {"agree": 1, "disagree": 0}}, "HSE06 against r²SCAN": {"on_each_member's_sign": {"agree": 2, "disagree": 0}, "on_each_pair's_order": {"agree": 1, "disagree": 0}, "mean_difference": 0.02, "mean_absolute_difference_as_percent_of_the_mean_size": 1.9, "mean_absolute_difference_in_changes_between_members_as_percent_of_their_mean_size": 17.4}, "PBEsol against r²SCAN": {"on_each_member's_sign": {"agree": 2, "disagree": 0}, "on_each_pair's_order": {"agree": 1, "disagree": 0}, "mean_difference": 0.105, "mean_absolute_difference_as_percent_of_the_mean_size": 10.0, "mean_absolute_difference_in_changes_between_members_as_percent_of_their_mean_size": 13.0}}}]}